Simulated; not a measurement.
{"formula": "FePdAl2", "space_group": "P4/mmm", "property": "Bader charges", "method": {"name": "r²SCAN, with Bader's analysis of the density", "program": "our DFT code", "known_error": "In our tests on over 100 crystals, our DFT code's and VASP's mean charges of an element differed by 0.01 e in the median, and by about 0.3 e at most, in perchlorates, where our DFT code's match a calculation with all the electrons."}, "notes": ["A Bader charge is not an oxidation state: in a salt it's usually smaller, and in an alloy it also counts how the atoms share the space.", "Our own script averages the atoms' charges, and gives any maximum of the density on a bond between two like atoms of a non-metal or metalloid to those atoms.", "Electrons between the atoms, as in an electride, count as an atom's unless the density has a maximum there.", "The remaining notes are on the crystal's structure and ground state.", "r²SCAN puts the magnetic metals Cr, Fe and Co too low in energy beside many of their compounds, so one that has been made can seem unstable, most of all where that element is among its competing phases.", "r²SCAN can give a metal moments that are too large, or that the real one lacks, and can choose the wrong order."], "caution": "The crystal's structure or ground state is in some doubt; see the notes after the results.", "structure": {"cell": {"a": 2.936, "c": 6.029}, "sites": [["Fe", "1a", 0, 0, 0], ["Pd", "1b", 0, 0, 0.5], ["Al", "2h", 0.5, 0.5, 0.2244]], "relaxed_in": "r²SCAN", "starting_structure": "a calculated one from the Open Quantum Materials Database"}, "values": {"mean_charges_e": {"Fe": -2.04, "Pd": -1.56, "Al": 1.8}, "mean_basin_volumes_Å3": {"Fe": 18.8, "Pd": 20.7, "Al": 6.2}}, "ground_state": {"method": "r²SCAN", "program": "our DFT code", "energy_above_hull_meV_per_atom": 10, "magnetic_order": "antiferromagnetic"}, "notes_on_the_results": {"notes": ["The remaining notes are on the crystal's structure and ground state.", "Learned potentials relaxed some other structures of this formula and put them higher, and DFT didn't calculate them, so one may still be lower."]}, "run_times": {"this_property": ["Our DFT code, r²SCAN single point with Bader charges (8 atoms, 810 k-points, spin-polarised): 31 s on 4 vCPUs (AMD EPYC)."]}}